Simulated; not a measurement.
{"formula": "C4H9Br3FMnN", "space_group": "P2_1", "property": "refractive index and optical absorption", "method": {"name": "r²SCAN+rVV10 by independent particles, moved to HSE06's gap, without excitons, local fields, phonons or spin–orbit coupling", "program": "dft", "known_error": "We have no test on magnets, and in our tests on 54 other crystals with direct gaps over 1.2 eV, it missed the refractive index measured below the gap by 3% on average."}, "notes": ["In a magnet one shift for all transitions is crude, and those within an ion's own shell, which colour many such crystals, are missing. Local fields would lower the index and the absorption most for light polarised perpendicular to its chains.", "The onsets share the error of HSE06's gap. We have no test on such salts of divalent manganese, and in our tests on ten ionic halides without moments, to which it gave 4 to 6 eV, HSE06 was 1.1 to 2.6 eV narrower than the measured band gap.", "The remaining notes are on the crystal's structure and ground state.", "Without a U, the gap in r²SCAN+rVV10 of a compound with moments on an open d shell can be several times too narrow.", "r²SCAN+rVV10 can choose the wrong magnetic order, or give one to a crystal that really has none."], "structure": {"cell": {"a": 7.779, "b": 6.657, "c": 9.37, "beta": 111.02}, "sites": [["N", "2a", 0.1187, -0.0042, 0.2276], ["H", "2a", 0.0028, 0.4204, 0.8261], ["H", "2a", 0.0558, 0.7314, 0.7584], ["H", "2a", 0.1029, 0.2982, 0.1517], ["H", "2a", 0.1456, 0.7772, 0.4019], ["H", "2a", 0.1848, 0.3992, 0.4527], ["H", "2a", 0.1963, 0.9784, 0.16], ["H", "2a", 0.3317, 0.0665, 0.6043], ["H", "2a", 0.3573, 0.869, 0.3922], ["H", "2a", 0.3607, 0.2881, 0.3983], ["Mn", "2a", 0.5007, 0.864, 0.9979], ["C", "2a", 0.0851, 0.2166, 0.2457], ["C", "2a", 0.2188, 0.909, 0.3852], ["C", "2a", 0.2212, 0.0788, 0.493], ["C", "2a", 0.2234, 0.2671, 0.4029], ["Br", "2a", 0.2094, 0.1221, 0.8889], ["Br", "2a", 0.3172, 0.6161, 0.1155], ["Br", "2a", 0.4025, 0.6125, 0.7565], ["F", "2a", 0.0533, 0.0737, 0.5176]], "relaxed_in": "r²SCAN+rVV10", "starting_structure": "a calculated one from the Open Quantum Materials Database"}, "values": {"refractive_index_at_long_wavelengths": 1.72, "electronic_permittivity": 2.96, "refractive_index_at_589_nm": 1.74, "refractive_index_at_589_nm_by_polarisation": {"at 35° from c": 1.72, "at 14° from a": 1.74, "along b": 1.77}, "birefringence_at_long_wavelengths": 0.044, "birefringence_at_589_nm": 0.049, "abbe_number": 43, "onset_of_direct_absorption_at_1_per_μm_eV": 5.07, "onset_above_band_gap_eV": 0.02, "onset_of_direct_absorption_at_10_per_μm_eV": 5.19, "direct_absorption_at_589_nm_per_μm": 0, "efficiency_of_an_ideal_solar_cell_0.5_μm_thick_by_direct_absorption_percent": 0.0}, "ground_state": {"method": "r²SCAN+rVV10", "program": "dft", "energy_above_hull_meV_per_atom": 99, "magnetic_order": "antiferromagnetic"}, "notes_on_the_results": {"notes": ["Every transition is moved up by 1.65 eV, which makes the least direct gap 5.06 eV, as in HSE06. That is also its band gap, to within 0.02 eV.", "The transition across r²SCAN+rVV10's least direct gap, at Γ, is forbidden or nearly so: its Kane energy 2|p|²/m is under 0.01 eV. The first transition at that point whose mean Kane energy is 1 eV or more lies 2.03 eV higher.", "Some polarisation reaches 1 per μm at 5.06 eV, and at 5.16 eV all of them do, a spread of 0.10 eV. The first polarisation lies at 12° from a and the last along b, 90° apart.", "Up to 12 eV, the mean ε₂, smoothed by 0.1 eV, has 5 peaks, of which the lowest in energy and the most prominent are 0.67 at 5.2 eV, 1.7 at 6.4 eV, 2.8 at 7.7 eV and 3.2 at 9.7 eV."]}, "run_times": {"this_property": ["HSE06 single point with band energies (38 atoms, 18 k-points, bands at 8 k-points, spin-polarised): 64 s on 16 vCPUs (AMD EPYC).", "r²SCAN+rVV10 single point with independent-particle optics (38 atoms, 100 k-points, 50-point k-mesh for the optics, 186 bands, k·p interpolation between the k-points, spin-polarised): 3.5 min on 16 vCPUs (Intel Xeon).", "r²SCAN+rVV10 single point with independent-particle optics (38 atoms, 100 k-points, 1 k-point for the optics, 67 empty bands, spin-polarised): 2.6 min on 16 vCPUs (Intel Xeon).", "Together these used 1.9 vCPU-hours."]}}